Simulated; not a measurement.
{"formula": "Li2US4", "space_group": "Imma", "property": "refractive index and optical absorption", "method": {"name": "r²SCAN with spin–orbit coupling, by independent particles, with the shift that would give HSE06's gap without the coupling, and without excitons, local fields or phonons", "program": "dft", "known_error": "In our tests it missed 15 measured gaps of compounds of Tl, Pb or Bi by 0.4 eV on average, mostly too low, and eight refractive indices were 4% too high."}, "notes": ["Each transition is smeared by 0.1 eV, which limits how well an onset is placed.", "The remaining notes are on the crystal's structure and ground state.", "With spin–orbit coupling a gap in r²SCAN is usually too narrow, so it needn't be nearer the real one than the gap without."], "caution": "Some of these results are doubtful; see the notes after them.", "values": {"refractive_index_at_long_wavelengths": 2.65, "electronic_permittivity": 7.01, "refractive_index_at_589_nm": 2.98, "refractive_index_at_589_nm_by_polarisation": {"along a": 2.59, "along b": 3.32, "along c": 3.01}, "birefringence_at_long_wavelengths": 0.44, "birefringence_at_589_nm": 0.726, "abbe_number": null, "onset_of_direct_absorption_at_1_per_μm_eV": 1.49, "onset_above_band_gap_eV": 0.18, "onset_of_direct_absorption_at_10_per_μm_eV": 1.7, "direct_absorption_at_589_nm_per_μm": 13, "efficiency_of_an_ideal_solar_cell_0.5_μm_thick_by_direct_absorption_percent": 27.8}, "structure": {"cell": {"a": 7.569, "b": 8.164, "c": 9.798}, "sites": [["Li", "4c", 0.25, 0.25, 0.25], ["Li", "4e", 0, 0.25, 0.665], ["U", "4a", 0, 0, 0], ["S", "8h", 0, 0.0303, 0.2471], ["S", "8i", 0.2189, 0.25, 0.9831]], "relaxed_in": "r²SCAN", "starting_structure": "a calculated one from the Alexandria database"}, "ground_state": {"method": "r²SCAN", "program": "dft", "energy_above_hull_meV_per_atom": 112, "magnetic_order": "none"}, "notes_on_the_results": {"notes": ["Every transition is moved up by 0.81 eV, which without the coupling would make the least direct gap 1.67 eV, as in HSE06. The coupling narrows r²SCAN's least direct gap by 0.30 eV, to 0.56 eV, which the shift makes 1.37 eV. It narrows r²SCAN's band gap by 0.30 eV, and the same change turns the 1.61 eV in HSE06 into 1.30 eV.", "Some polarisation reaches 1 per μm at 1.46 eV, and at 1.55 eV all of them do, a spread of 0.09 eV. By axis, it is first reached at 1.55 eV along a, 1.46 eV along b and 1.53 eV along c.", "Up to 8 eV, the mean ε₂, smoothed by 0.1 eV, has 5 peaks, of which the lowest in energy and the most prominent are 3.7 at 2.2 eV, 4.1 at 2.8 eV, 5.6 at 3.8 eV and 5.4 at 4.7 eV.", "Light of 589 nm lies above the direct gap, so the index there is the real part of a complex one, which we haven't tested and which can change fast with the wavelength. The mean index rises by 0.0395 from 656 to 486 nm, for an Abbe number of 50.0, which doesn't count, since the crystal absorbs at or near those wavelengths.", "Sunlight (AM1.5G) offers 35.8 mA/cm² above the band gap of 1.30 eV, of which a film 500 nm thick on a mirror, with no reflection at its front, absorbs 30.2 by direct transitions. With only the radiative loss of a perfect absorber with that gap, a film's efficiency would be 27.8%. That is as uncertain as the absorption near the edge.", "Without the coupling, by the same functional and shift, absorption would reach 1 per μm at 1.70 eV, which is 0.09 eV above its band gap of 1.61 eV; the spread between polarisations would be 0.09 eV; at 589 nm the absorption would be 14 per μm and the index 2.69; a film's efficiency would be 27.1%.", "With an empty 5f shell, the real absorption can begin far under HSE06's gap. UO₃'s begins about 1 eV under it (Wei et al., Chem. Sci. 16, 6744, 2025), and uranyl salts absorb from 2.5 eV (Skrodzki et al., Sci. Rep. 8, 11629, 2018), though our HSE06 gives UO₂F₂ a gap of 5.0 eV. The shift exceeds the unshifted direct gap with the coupling, so the strength of the absorption near the edge is uncertain. r²SCAN misplaces the f levels of uranium, so the transitions from or to them are unreliable.", "The remaining notes are on the crystal's structure and ground state.", "At its size, the gap in r²SCAN is typically 20 to 40% too narrow, by our tests, and can be under half the real one."]}, "run_times": {"this_property": ["r²SCAN single point (14 atoms, 3×3×3 k-mesh): 8 s on 4 vCPUs (Intel Xeon).", "HSE06 single point with band energies (14 atoms, 4×4×4 k-mesh, bands at 3 k-points): 2.5 min on 16 vCPUs (Intel Xeon).", "r²SCAN+SOC single point with band energies (14 atoms, 4×4×4 k-mesh, with a search for the band edges over many further k-points): 20 s on 16 vCPUs (Intel Xeon).", "r²SCAN+SOC ground state and band symmetries (14 atoms, 4×4×4 k-mesh): 22 s on 16 vCPUs (AMD EPYC).", "r²SCAN+SOC single point with independent-particle optics (14 atoms, 108 k-points, 2,916-point k-mesh for the optics, 164 empty bands): 18 min on 32 vCPUs (AMD EPYC).", "r²SCAN single point with independent-particle optics (14 atoms, 108 k-points, 2,916-point k-mesh for the optics, 126 bands): 1.9 min on 16 vCPUs (Intel Xeon).", "r²SCAN single point with independent-particle optics (14 atoms, 5×5×5 k-mesh, 126 bands, k·p interpolation between the k-points): 2.0 min on 4 vCPUs (Intel Xeon).", "Together these used 11 vCPU-hours."]}}